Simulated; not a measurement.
{"formula": "Ba2AgIn3Al4", "space_group": "P-4m2", "property": "optical response and colour of a metal", "method": {"name": "r²SCAN", "program": "dft", "known_error": "In our tests on 21 metals, its reflectance near 633 nm missed the measured one by 4 percentage points in the median, but by 19 to 28 in copper, TiN and AuAl₂, and in an earlier test by 38 in VN."}, "notes": ["The spectrum is that of independent particles, without local fields or spin–orbit coupling. The free electrons' damping isn't calculated, but taken as 0.1 eV. The transitions between bands are smeared by 0.1 eV, and their lifetimes, which would smooth peaks and dips, are left out.", "A reflectance is a flat surface's at normal incidence, and the colour is that of its mirror reflection in daylight. They and ε are means over polarisations. The film is free-standing and has that mean ε, and the sunlight is AM1.5G. The sphere is far smaller than the wavelength, and a value for a range is a mean over photon energy.", "The lowest plasmon is taken as the first energy at which ε₁ rises through zero with an ε₂ under 2, or under 5 if that zero is sharp. The strongest peak of energy loss can lie far higher. Over 8 eV ε₁ often grazes zero, so the plasmon can be many eV wide, and another zero could have counted. Its energy hasn't been tested against measurement."], "values": {"unscreened_plasma_energy_of_free_electrons_eV": 3.71, "least_unscreened_plasma_energy_over_polarisations_eV": 2.38, "polarisation_of_plasmon_and_onset": "across c", "lowest_plasmon_eV": 11.19, "interband_onset_eV": null, "reflectance_percent": {"450 nm": 59, "550 nm": 58, "633 nm": 60, "650 nm": 59}, "permittivity_at_633_nm": {"ε1": 0.01, "ε2": 30}, "interband_ε2": {"0.5 eV": 50, "0.75 eV": 30, "1 eV": 24, "1.25 eV": 18, "1.5 eV": 20, "2 eV": 29, "3 eV": 16, "5 eV": 4.6}, "colour_CIELAB": {"L*": 81, "a*": 1, "b*": -1, "C*": 2}, "sunlight_absorbed_by_an_opaque_piece_percent": 41, "daylight_through_a_10_nm_film_percent": 18, "width_of_hyperbolic_range_eV": 0.0, "absorption_of_a_small_sphere_in_water_um2_per_um3": {"400 to 700 nm": 12, "700 to 1350 nm": 5.7}, "mean_interband_ε2_from_800_to_2500_nm": 27}, "structure": {"cell": {"a": 4.703, "c": 11.664}, "sites": [["Ba", "2g", 0, 0.5, 0.249], ["Ag", "1a", 0, 0, 0], ["In", "1b", 0.5, 0.5, 0], ["In", "2g", 0, 0.5, 0.6354], ["Al", "1c", 0.5, 0.5, 0.5], ["Al", "1d", 0, 0, 0.5], ["Al", "2g", 0, 0.5, 0.8751]], "relaxed_in": "r²SCAN", "starting_structure": "a calculated one from the Alexandria database"}, "ground_state": {"method": "r²SCAN", "program": "dft", "energy_above_hull_meV_per_atom": 43, "magnetic_order": "none"}, "notes_on_the_results": {"notes": ["The free electrons' plasma energy is 3.71 eV (4.2 across c and 2.4 along c). The plasmon is given for light polarised across c, where the crystal conducts best. That polarisation's ε₁ first rises through zero at 1.23 eV, but with an ε₂ of 15 that is too damped to count as a plasmon. The lowest zero that is sharp, or has little loss, is the plasmon at 11.19 eV.", "Up to 8 eV, the mean ε₂ of the transitions between bands has a local peak of 31 at 1.9 eV. For light polarised across c, the ε₂ of the transitions between bands is already over 1 at 0.3 eV, the lowest energy that is looked at, so no onset is given. A clear window, in which it stays under 1 just above the plasmon, is looked for only where the plasmon lies under 5 eV.", "At 633 nm, by axis, ε is −0.65 + 34i across c and 1.3 + 22i along c. Depending on the polarisation, it reflects 62% across c and 54% along c, a contrast of 8 points.", "Between 0.5 and 5 eV, a small sphere of it in water absorbs with its most prominent peak at 1.23 eV, where its cross-section for each volume is 7.1 μm² per μm³ and ε is −0.13 + 15i for the polarisation that absorbs most. By 5 eV that cross-section has risen further, to 109. The sphere's plasmon needs ε₁ near −3.5 and a small ε₂.", "From 0.70 eV to 1.23 eV, ε₁ is negative for one polarisation and positive for another, and that is the widest of several such stretches. But to count as hyperbolic it has to be larger in size than ε₂ in both, and no such range is 0.05 eV wide. Within that stretch it comes nearest at 0.88 eV, where ε is −18 + 24i across c and 6.8 + 36i along c."]}, "run_times": {"this_property": ["r²SCAN single point with independent-particle optics (10 atoms, 256 k-points, 128-point k-mesh for the optics, 128 bands, k·p interpolation between the k-points): 1.9 min on 4 vCPUs (AMD EPYC)."]}}